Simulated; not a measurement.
{"formula": "Mn3Cr2Sb(PO4)6", "space_group": "P1", "property": "relaxed structure and formation energy", "method": {"name": "r²SCAN+U (U = 1.7 eV on Mn and 1 eV on Cr)", "program": "dft", "known_error": "On oxides and halides with a U in our tests, it missed measured formation enthalpies by 0.03 eV per atom and volumes by 1% on average. Its competing phases and elements may have used any of our builds. Put on one zero, their energies agreed within 0.13 meV per atom in nine of ten, but about one magnetic run in fifty ended in another state."}, "notes": ["A learned potential took the relaxation's first steps, and DFT finished it. No distortion of lower symmetry was looked for, except any that an order of spins or orbitals brings, so the crystal may be unstable against one.", "The values with spin–orbit coupling rest on a further run, with no atom moved and the spins started along c. All the others leave it out.", "The hull is built from a list of measured and predicted phases of these elements, in the same method. Most of those were relaxed by a learned potential and then loosely by DFT, which in a few left the potential's cell as it was.", "The energies of the metals with a U, and of O₂, F₂ and Cl₂, each have a shift that is fitted to measured formation enthalpies.", "A label such as Mn1 counts that element's sites, in the structure's order.", "The formation energy is relative to Mn's fitted energy, Cr's fitted energy, rhombohedral Sb, black P (measured enthalpies usually start from red P or else from white P, which lies higher) and O₂'s fitted energy.", "Its gap is called direct or indirect in the zone of the magnetic cell, which is twice as large as the crystal's primitive cell and folds its bands.", "In our tests on oxides, the gap in r²SCAN with a U missed measured ones by 0.5 eV on average, and was about as often too wide as too narrow.", "r²SCAN+U can choose the wrong magnetic order, or give one to a crystal that really has none.", "With a U, an order of the d orbitals can distort a crystal far more than it really does."], "caution": "Some of these results are doubtful; see the notes after them.", "structure": {"cell": {"a": 8.329, "b": 8.379, "c": 8.421, "alpha": 62.27, "beta": 62.38, "gamma": 62.12}, "sites": [["Mn", "1a", 0, 0, 0], ["Mn", "1a", 0.1939, 0.2046, 0.2077], ["Mn", "1a", 0.685, 0.7129, 0.7108], ["Cr", "1a", 0.335, 0.3492, 0.3511], ["Cr", "1a", 0.8418, 0.8535, 0.8534], ["Sb", "1a", 0.4919, 0.4971, 0.4978], ["P", "1a", 0.086, 0.806, 0.4099], ["P", "1a", 0.2884, 0.6006, 0.9142], ["P", "1a", 0.3953, 0.1016, 0.7969], ["P", "1a", 0.5945, 0.9095, 0.2972], ["P", "1a", 0.7967, 0.4096, 0.1007], ["P", "1a", 0.8944, 0.2982, 0.6123], ["O", "1a", 0.0232, 0.821, 0.2631], ["O", "1a", 0.088, 0.7416, 0.9144], ["O", "1a", 0.0938, 0.2925, 0.4587], ["O", "1a", 0.1634, 0.9616, 0.3562], ["O", "1a", 0.2537, 0.5983, 0.4272], ["O", "1a", 0.2578, 0.0307, 0.8029], ["O", "1a", 0.2691, 0.437, 0.1108], ["O", "1a", 0.3282, 0.188, 0.9457], ["O", "1a", 0.3614, 0.5253, 0.7458], ["O", "1a", 0.4153, 0.2664, 0.5889], ["O", "1a", 0.4286, 0.1069, 0.2841], ["O", "1a", 0.4326, 0.6686, 0.8986], ["O", "1a", 0.5154, 0.747, 0.3541], ["O", "1a", 0.5867, 0.4269, 0.2627], ["O", "1a", 0.6011, 0.9626, 0.7842], ["O", "1a", 0.6611, 0.8778, 0.4485], ["O", "1a", 0.7357, 0.9156, 0.0984], ["O", "1a", 0.7412, 0.3436, 0.5242], ["O", "1a", 0.7759, 0.6129, 0.9598], ["O", "1a", 0.8215, 0.2578, 0.0386], ["O", "1a", 0.8347, 0.4509, 0.6901], ["O", "1a", 0.9049, 0.0957, 0.7503], ["O", "1a", 0.9469, 0.3622, 0.1828], ["O", "1a", 0.9473, 0.7854, 0.6128]], "relaxed_in": "r²SCAN+U (U = 1.7 eV on Mn and 1 eV on Cr)", "before_relaxation": {"source": "a calculated one from the Materials Project", "space_group": "R3", "cell": {"a": 8.739, "c": 20.83}, "sites": [["Mn", "3a", 0, 0, 0], ["Mn", "3a", 0, 0, 0.2041], ["Mn", "3a", 0, 0, 0.4974], ["Cr", "3a", 0, 0, 0.3519], ["Cr", "3a", 0, 0, 0.8566], ["Sb", "3a", 0, 0, 0.7074], ["P", "9b", 0.006, 0.7033, 0.1001], ["P", "9b", 0.0332, 0.364, 0.2686], ["O", "9b", 0.0063, 0.7895, 0.1622], ["O", "9b", 0.0078, 0.8361, 0.776], ["O", "9b", 0.0087, 0.204, 0.6647], ["O", "9b", 0.0111, 0.1799, 0.283], ["O", "9b", 0.1315, 0.6753, 0.7064], ["O", "9b", 0.1349, 0.4577, 0.2096], ["O", "9b", 0.1636, 0.6696, 0.0892], ["O", "9b", 0.1658, 0.4882, 0.594]]}}, "values": {"formation_energy_eV_per_atom": -2.25, "energy_above_hull_meV_per_atom": 113, "band_gap_eV": 0.33, "gap_is_direct": true, "least_direct_gap_eV": 0.33, "density_g_per_cm3": 3.65, "volume_Å3_per_atom": 12.12, "magnetic_order": "antiferromagnetic", "kind_of_order_is_decided_in_this_method": false, "net_moment_μB_per_formula_unit": 0.0, "formation_energy_with_spin_orbit_eV_per_atom": -2.249, "band_gap_with_spin_orbit_eV": 0.33, "dimensions_of_bonding": 3, "is_polar": true, "nearest_neighbours_Å": {"P–O": 1.48, "Mn–O": 1.9, "Sb–O": 1.92, "Cr–O": 1.97}, "neighbours": {"Mn1": "6 O at 2.05 to 2.29 Å [MnO₆ octahedron, uneven bonds, angles 71 to 113°]", "Mn2": "6 O at 1.90 to 2.22 Å [MnO₆ octahedron, uneven bonds, angles 74 to 104°]", "Mn3": "6 O at 2.00 to 2.22 Å [MnO₆ octahedron, uneven bonds, angles 72 to 111°]", "Cr1": "6 O at 1.97 to 2.18 Å", "Cr2": "6 O (4 at 2.02, 1 at 2.04 and 1 at 2.05 Å) [CrO₆ octahedron, angles 80 to 101°]", "Sb": "6 O at 1.92 to 2.02 Å [SbO₆ octahedron, angles 75 to 103°]", "P1, P2, P3, P4, P5 and P6": "4 O at 1.48 to 1.64 Å", "O1, O4, O6, O8, O12, O16, O20, O21 and O23": "1 P at 1.48 to 1.51 Å and 1 Mn at 1.90 to 2.06 Å (P–O–Mn 131 to 154°)", "O2, O3, O15, O17, O19, O22 and O24": "1 P at 1.53 to 1.56 Å, 1 Cr at 1.97 to 2.05 Å and 1 Mn at 2.16 to 2.29 Å", "O5, O10 and O14": "1 P at 1.64 Å, 1 Sb at 2.01 to 2.02 Å and 1 Cr at 2.11 to 2.18 Å", "O7 and O11": "1 P at 1.58 Å, 1 Mn at 2.01 to 2.02 Å and 1 Cr at 2.05 to 2.06 Å", "O9, O13 and O18": "1 P at 1.57 to 1.58 Å and 1 Sb at 1.92 to 1.93 Å (P–O–Sb 147 to 161°)"}, "shortest_distances_of_other_pairs_Å": {"Mn–Cr": 2.88, "Cr–Sb": 3.03}, "lowest_mixture_of_other_formulas": [{"formula": "Mn2P2O7", "space_group": "C2/m", "share_of_atoms": 0.306, "formation_energy_eV_per_atom": -2.459}, {"formula": "CrPO4", "space_group": "Imma", "share_of_atoms": 0.25, "formation_energy_eV_per_atom": -2.47, "structure_is_from": "the Materials Project"}, {"formula": "CrSb3(PO4)6", "space_group": "R3", "share_of_atoms": 0.236, "formation_energy_eV_per_atom": -2.208, "structure_is_from": "Alexandria"}, {"formula": "MnPO4", "space_group": "P2_1/c", "share_of_atoms": 0.167, "formation_energy_eV_per_atom": -2.34, "structure_is_by_analogy": true}, {"formula": "CrSbO4", "space_group": "I4_1md", "share_of_atoms": 0.042, "formation_energy_eV_per_atom": -1.996, "structure_is_by_analogy": true}], "energy_above_that_mixture_meV_per_atom": 113}, "notes_on_the_results": {"notes": ["The crystal's relaxation began in space group R3 with 36 atoms in the primitive cell, and didn't keep that symmetry.", "Through its 6 O, each Mn shares a face with 1 Cr, and corners with 6 P. Through its 6 O, Cr1 shares faces with 1 Mn and 1 Sb, and corners with 6 P. Through its 6 O, Cr2 shares faces with 2 Mn, and corners with 6 P. Through its 6 O, Sb shares a face with 1 Cr, and corners with 6 P. Through its 4 O, each P shares corners with 3 Mn, 2 Cr and 1 Sb.", "No other structure of this formula was found to lie lower.", "The magnetic order is undecided, since the lowest states are too close to rank with confidence.", "The gap depends on the order: in r²SCAN+U and on the same k-points, another state, with a net moment of 20.0 μB per formula unit, has no gap.", "Occupations of the d shells' natural orbitals, out of 1 for each spin, with U = 1 eV on Cr and 1.7 eV on Mn: Mn2, majority 0.99 × 3, 0.98, 0.49 and minority 0.19, 0.14, 0.08, 0.06, 0.05; Mn1, majority 1.00 × 2, 0.99 × 2, 0.98 and minority 0.08 × 2, 0.03 × 2, 0.02; Mn3, majority 1.00 × 2, 0.99, 0.95, 0.94 and minority 0.10, 0.09, 0.04, 0.03 × 2; Cr2, majority 0.98, 0.97 × 2, 0.27 × 2 and minority 0.21, 0.20, 0.08 × 3. Other sites are left out.", "The electrons with a U may settle in several states, and this is the lowest that a search found in this cell. The orbitals with a U have less symmetry than the starting structure, and the atoms were free to follow.", "Spin–orbit coupling changes the gap by at most a third, and on average narrows the direct gaps by under a third of the least one, so the bands are taken not to be inverted by it. Its band edges weren't searched for again with spin–orbit coupling, so its gap with that may be too wide."]}, "run_times": {"relaxation_and_ground_state": ["The learned potential PET-OMat, first guess at the structure, which DFT may not use (36 atoms): 34 s on 4 vCPUs (AMD EPYC).", "r²SCAN+U single point (36 atoms, 3×3×3 k-mesh, spin-polarised): 37 s on 16 vCPUs (AMD EPYC).", "r²SCAN+U search for the lowest filling of the orbitals, 2 runs (36 atoms, spin-polarised, light settings): 5.0 min (8 k-points) and 14 min (9 k-points) on 4 vCPUs (Intel Xeon).", "r²SCAN+U search for the lowest filling of the orbitals (72 atoms, 4 k-points, spin-polarised, light settings): 52 s on 16 vCPUs (AMD EPYC).", "r²SCAN+U single point, 57 runs (spin-polarised): from 22 s (72 atoms, 8 k-points, light settings) to 7.3 min (72 atoms, 105 k-points) on 16 vCPUs, summing to 88 min.", "r²SCAN+U relaxation, 8 runs (spin-polarised): from 91 s (36 atoms, 48 k-points, 8 steps) to 8.3 min (36 atoms, 5×5×5 k-mesh, 17 steps) on 16 vCPUs, summing to 37 min.", "r²SCAN+U single point with band energies, 3 runs (72 atoms, spin-polarised): from 82 s (18 k-points, bands at 11 k-points) to 8.4 min (105 k-points, bands at 70 k-points) on 16 vCPUs (AMD EPYC), summing to 18 min.", "r²SCAN+U+SOC single point with band energies (72 atoms, 18 k-points, bands at 11 k-points): 5.9 min on 16 vCPUs (AMD EPYC).", "Together these used 42 vCPU-hours."]}}